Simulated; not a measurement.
{"formula": "Ti5Rh4Pt", "space_group": "P4/mmm", "property": "electric field gradients and quadrupole couplings", "method": {"name": "r²SCAN", "program": "dft", "known_error": "These runs use the DFT code's usual PAW data, as the ground state did."}, "notes": ["The gradients are for atoms at rest. Vzz is the tensor's principal value of largest size. A coupling is the size of eQVzz/h, for the isotope's tabulated quadrupole moment Q (Stone, IAEA, INDC(NDS)-0833, 2021). A site's number counts its element's sites in the structure's order.", "Spin–orbit coupling is left out, which can move the gradients at and beside Pt. In our tests it moved some heavy elements' by next to nothing, and Bi's in Bi₂Se₃ by over half.", "We haven't compared a gradient at Pt with measurement, so the known error doesn't cover it.", "The gradients are those of the magnetic state, whose order, uneven filling of the orbitals or slight distortion can give a site a gradient or an asymmetry that the structure's symmetry forbids. Where it makes a site's atoms differ, the largest is given. An NQR line leaves out the hyperfine field of that order, which would split it.", "The remaining notes are on the crystal's structure and ground state.", "r²SCAN can give a metal moments that are too large, or that the real one lacks, and can choose the wrong order."], "caution": "Some of these results are doubtful; see the notes after them.", "structure": {"cell": {"a": 2.919, "c": 17.508}, "sites": [["Ti", "1a", 0, 0, 0], ["Ti", "2g", 0, 0, 0.1966], ["Ti", "2g", 0, 0, 0.3928], ["Rh", "2h", 0.5, 0.5, 0.1035], ["Rh", "2h", 0.5, 0.5, 0.2897], ["Pt", "1d", 0.5, 0.5, 0.5]], "relaxed_in": "r²SCAN", "starting_structure": "a calculated one from the Alexandria database"}, "values": {"sites": {"Ti1": {"Vzz_1e21_V_per_m2": -0.92, "asymmetry": 0.0, "isotope": "49Ti", "quadrupole_coupling_size_MHz": 5.52, "highest_NQR_line_MHz": 1.18}, "Ti2": {"Vzz_1e21_V_per_m2": 0.12, "asymmetry": 0.0, "isotope": "49Ti", "quadrupole_coupling_size_MHz": 0.726, "highest_NQR_line_MHz": 0.156}, "Ti3": {"Vzz_1e21_V_per_m2": 0.29, "asymmetry": 0.0, "isotope": "49Ti", "quadrupole_coupling_size_MHz": 1.71, "highest_NQR_line_MHz": 0.366}, "Rh1": {"Vzz_1e21_V_per_m2": 3.29, "asymmetry": 0.0}, "Rh2": {"Vzz_1e21_V_per_m2": 3.45, "asymmetry": 0.0}, "Pt": {"Vzz_1e21_V_per_m2": -6.43, "asymmetry": 0.0, "Vzz_axis": "along c"}}}, "ground_state": {"method": "r²SCAN", "program": "dft", "energy_above_hull_meV_per_atom": 30, "magnetic_order": "antiferromagnetic", "kind_of_order_is_decided_in_this_method": false}, "notes_on_the_results": {"notes": ["By Löwdin's projections in the DFT code, Pt's d orbitals hold 8.95 electrons, and dxy + dx²−y² − (dxz + dyz)/2 − dz² is −0.03, with z along the axis of Vzz. These counts move charge from anions to cations, so they compare only between sites with like neighbours, and to about 0.03 electron. A positive imbalance makes Vzz more positive, but uneven p orbitals, which aren't counted, often outweigh it.", "The gradient at Pt is what is left of large parts that cancel.", "At Ti1, Ti2, Ti3, Rh1 and Rh2, a coarser mesh of k-points may change the gradient by up to a quarter, or by 0.04 × 10²¹ V/m² where it is small.", "The remaining notes are on the crystal's structure and ground state.", "The magnetic order is undecided, since the lowest states are too close to rank with confidence."]}, "run_times": {"this_property": ["r²SCAN single point with electric field gradients (20 atoms, 648 k-points, spin-polarised): 4.5 min on 16 vCPUs (Intel Xeon).", "r²SCAN single point with electric field gradients on a coarser k-mesh as a check (20 atoms, 288 k-points, spin-polarised): 4.3 min on 4 vCPUs (Intel Xeon).", "r²SCAN single point (20 atoms, 288 k-points, spin-polarised): 47 s on 16 vCPUs (AMD EPYC).", "Together these used 1.7 vCPU-hours."]}}